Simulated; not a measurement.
{"formula": "Zr2Pd2InSb", "space_group": "I-42d", "property": "Pockels effect", "method": {"name": "r²SCAN perturbation theory for χ⁽²⁾, the Raman tensors, the Born charges and the vibrations at Γ, in a clamped cell at 0 K and at low optical frequency", "program": "The DFT code, with our own scripts for combining those by Veithen, Gonze and Ghosez's formula", "known_error": "The error of these figures isn't known, since our tests against measurement counted no such run."}, "notes": ["The values leave out spin–orbit coupling.", "The remaining notes are on the crystal's structure and ground state.", "In an intermetallic compound, boride, carbide or silicide of a transition metal, the gap in r²SCAN can be too wide as well as too narrow."], "caution": "Some of these results are doubtful; see the notes after them.", "structure": {"cell": {"a": 6.351, "c": 12.755}, "sites": [["Zr", "8c", 0, 0, 0.2455], ["Pd", "8d", 0.2559, 0.25, 0.125], ["In", "4a", 0, 0, 0], ["Sb", "4b", 0, 0, 0.5]], "relaxed_in": "r²SCAN", "starting_structure": "a calculated one from the Open Quantum Materials Database"}, "values": {"largest_r_pm_per_V": null, "largest_n3r_pm_per_V": null, "largest_n3r_over_the_permittivity_along_the_field_pm_per_V": null}, "ground_state": {"method": "r²SCAN", "program": "dft", "energy_above_hull_meV_per_atom": 0, "magnetic_order": "none"}, "notes_on_the_results": {"notes": ["This run failed a check, so its figures are only in these notes, as calculated, and aren't given as values. In r²SCAN the least direct gap is only 0.56 eV, under our limit of 0.7 eV, below which a response of third order depends strongly on the gap, and may not be converged.", "The electrons' response keeps r²SCAN's own gap, which is about 0.6 eV on its k-mesh, though a mesh can miss the band edges. The cell is clamped, as above its acoustic resonances, so the part that a piezoelectric strain adds is left out.", "r in pm/V, with its electrons' and its ions' parts in brackets, and x, y and z along a, b and c: r₄₁ = −3.45 (−3.95, +0.50), r₆₃ = −3.37 (−3.93, +0.55), and symmetry gives the rest.", "The largest coefficient for any polarisation of the light and direction of the field is 3.96 pm/V, for light polarised at θ = 54° from z and φ = 45° from x, and a field at θ = 56° from z and φ = 45° from x. The clamped permittivity along that field is 23.8.", "Of that coefficient, taken as positive, the electrons give +4.55 pm/V and the ions −0.59. The ions' largest parts come from the vibrations at 191 cm⁻¹ (−0.38 pm/V, with its kinetic energy 50% on Pd and 48% on Zr) and 193 cm⁻¹ (−0.18 pm/V, with 50% on Pd and 45% on Zr).", "The electrons' refractive index n at low frequency is 4.439 for light polarised across c and 4.425 along it. A field E changes the refractive index n by −n³rE/2.", "The product n³r reaches 345 pm/V, for about the same light and field as r.", "The ratio of n³r to the clamped permittivity along the field reaches 14.5 pm/V, for about the same light and field as r."]}, "run_times": {"this_property": ["r²SCAN DFPT Raman tensors and χ⁽²⁾ with their ground state (12 atoms, 4×4×4 k-mesh, 9×9×9 k-mesh for the density and further k-points of its own for the field's response): 16 min on 16 vCPUs (AMD EPYC).", "r²SCAN DFPT Γ-point phonons, permittivity and Born charges with their ground state (12 atoms, 147 k-points, 8×8×8 k-mesh for the density and further k-points of its own for the field's response): 3.5 min on 16 vCPUs (AMD EPYC).", "Together these used 5.3 vCPU-hours."]}}